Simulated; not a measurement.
{"formula": "Ta3FeB7", "space_group": "Cmcm", "property": "Mössbauer parameters", "of": {"nucleus": "57Fe"}, "method": {"name": "r²SCAN", "program": "dft", "known_error": "In our tests its isomer shifts missed 37 measured ones by 0.07 mm/s on average, and its splittings were typically a quarter off, but far more in FeSi, FeP and FeSe and where d orbitals are nearly degenerate."}, "notes": ["The parameters are for atoms at rest. Velocities are for the γ ray of 14.41 keV. The splitting has the sign of eQVzz, for the excited level's tabulated quadrupole moment Q of +160 mb (Stone, IAEA, INDC(NDS)-0833, 2021).", "The isomer shift is against α-iron, at room temperature, from the density at the nucleus by a straight line that is fitted to the measured shifts of 37 sites.", "Spin–orbit coupling is left out, which can move the gradients at and beside Ta. In our tests it moved some heavy elements' by next to nothing, and Bi's in Bi₂Se₃ by over half.", "The remaining notes are on the crystal's structure and ground state.", "r²SCAN puts the magnetic metals Cr, Fe and Co too low in energy beside many of their compounds, so one that has been made can seem unstable, most of all where that element is among its competing phases."], "values": {"sites": {"Fe": {"isomer_shift_mm_per_s": 0.3, "quadrupole_splitting_mm_per_s": -0.31, "Vzz_1e21_V_per_m2": -1.83, "asymmetry": 0.32, "Vzz_axis": "along c"}}}, "structure": {"cell": {"a": 3.158, "b": 14.24, "c": 8.74}, "sites": [["Ta", "4c", 0, 0.2494, 0.25], ["Ta", "8f", 0, 0.1071, 0.5543], ["Fe", "4c", 0, 0.0493, 0.25], ["B", "4c", 0, 0.4317, 0.25], ["B", "8f", 0, 0.2728, 0.5337], ["B", "8f", 0, 0.368, 0.6513], ["B", "8f", 0, 0.4853, 0.5944]], "relaxed_in": "r²SCAN", "starting_structure": "a calculated one from the Alexandria database"}, "ground_state": {"method": "r²SCAN", "program": "dft", "energy_above_hull_meV_per_atom": 51, "magnetic_order": "none"}, "notes_on_the_results": {"notes": ["By Löwdin's projections, Fe's d orbitals hold 6.94 electrons, and dxy + dx²−y² − (dxz + dyz)/2 − dz² is −0.04, with z along the axis of Vzz. These counts move charge from anions to cations, so they compare only between sites with like neighbours, and to about 0.03 electron. A positive imbalance makes Vzz more positive, but uneven p orbitals, which aren't counted, often outweigh it."]}, "run_times": {"this_property": ["r²SCAN single point with electric field gradients, 2 runs (22 atoms): 12 s (540 k-points) and 21 s (1,120 k-points) on 16 vCPUs (AMD EPYC).", "r²SCAN single point (22 atoms, 540 k-points): 21 s on 16 vCPUs (AMD EPYC).", "Together these used 14 vCPU-minutes."]}}